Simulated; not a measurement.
{"formula": "BaGe2S5", "space_group": "Fd-3m", "property": "dielectric response", "method": {"name": "r²SCAN perturbation theory for the field, and r²SCAN+rVV10 finite displacements for the vibrations, at 0 K", "program": "dft", "known_error": "In our tests against measurements, in r²SCAN, electronic permittivities of main-group and closed-shell compounds were typically 4% too high (65 crystals)."}, "notes": ["The indices and the reflectance, at normal incidence, hold well below the gap and above the vibrations, and the polarisability is by Clausius and Mossotti's relation.", "Tensors have x along a and y in the plane of a and b, and a Born tensor is that of the atom at its site's listed position, with a row for each direction of the field. An element's sites are numbered in the structure's order.", "The listed frequencies are harmonic, at Γ and transverse, with each degenerate set given once, and a negative one is imaginary. Stability away from Γ wasn't calculated.", "The remaining notes are on the crystal's structure and ground state.", "The gap in r²SCAN+rVV10 is typically 20 to 30% too narrow, by our tests."], "structure": {"origin_choice": 2, "cell": {"a": 14.936}, "sites": [["Ba", "16c", 0, 0, 0], ["Ge", "32e", 0.2913, 0.2913, 0.2913], ["S", "32e", 0.2083, 0.2083, 0.2083], ["S", "48f", 0.4501, 0.125, 0.125]], "relaxed_in": "r²SCAN+rVV10", "starting_structure": "a measured one from the Crystallography Open Database"}, "values": {"static_permittivity": null, "electronic_permittivity": 4.73, "ionic_permittivity": null, "refractive_index": 2.18, "principal_refractive_indices": [2.175, 2.175, 2.175], "birefringence": 0.0, "reflectance_below_the_gap": 0.137, "electronic_polarisability_Å3_per_formula_unit": 27.6, "static_permittivity_tensor": null, "electronic_permittivity_tensor": [[4.73, 0, 0], [0, 4.73, 0], [0, 0, 4.73]], "born_charges_e": [{"site": "Ba", "mean": 3.12, "tensor": [[3.12, -0.17, -0.17], [-0.17, 3.12, -0.17], [-0.17, -0.17, 3.12]]}, {"site": "Ge", "mean": 2.45, "tensor": [[2.45, 0.23, 0.23], [0.23, 2.45, 0.23], [0.23, 0.23, 2.45]]}, {"site": "S1", "mean": -1.97, "tensor": [[-1.97, -0.43, -0.43], [-0.43, -1.97, -0.43], [-0.43, -0.43, -1.97]]}, {"site": "S2", "mean": -1.36, "tensor": [[-1.47, 0, 0], [0, -1.31, 0.73], [0, 0.73, -1.31]]}], "infrared_active_frequencies_cm-1": [57, 71, 139, 176, 188, 348, 398, 438], "permittivity_that_each_adds": null, "other_optical_frequencies_cm-1": [-27, 38, 57, 62, 73, 95, 106, 107, 107, 108, 140, 167, 171, 173, 181, 181, 194, 201, 214, 349, 349, 355, 366, 369, 382, 393, 396, 443, 461, 468], "highest_polar_longitudinal_frequency_cm-1": 451}, "ground_state": {"method": "r²SCAN+rVV10", "program": "dft", "energy_above_hull_meV_per_atom": 0, "magnetic_order": "none"}, "notes_on_the_results": {"notes": ["The static permittivity is too unsure to count as a result. A vibration at Γ is imaginary, at 27i cm⁻¹, so in r²SCAN+rVV10 the crystal would distort, unless zero-point motion or heat holds it. The ions' response holds only at a minimum. Moving the atoms along the vibration at 27i cm⁻¹ would lower the space group to I-42d, R32 or Ima2, or further, depending on how its components are combined. As calculated, the static permittivity would be 11.3.", "The lowest optical vibration's kinetic energy is 68% Ba, 22% S and 10% Ge, and the highest one's 71% S and 29% Ge.", "By site, the lowest vibration's kinetic energy is 68% Ba, 13% S1 and 10% Ge.", "The structure's symmetry forbids piezoelectricity."]}, "run_times": {"this_property": ["r²SCAN+rVV10 finite-difference Γ-point phonons with their ground state (32 atoms, 3×3×3 k-mesh): 1.9 min on 16 vCPUs (AMD EPYC).", "r²SCAN DFPT permittivity and Born charges with their ground state (32 atoms, 3×3×3 k-mesh, 3×3×3 k-mesh for the density and further k-points of its own for the field's response): 44 s on 16 vCPUs (AMD EPYC).", "Together these used 42 vCPU-minutes."]}}